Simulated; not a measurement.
{"formula": "C11H9N5O", "space_group": "P2_1", "property": "relaxed structure and formation energy", "method": {"name": "r²SCAN+rVV10", "program": "dft", "known_error": "On molecular and organic crystals with hydrogen in our tests, none with a Hubbard U, it put 14 formation energies 0.1 eV per atom below their measured enthalpies, and made volumes 5% too small, on average. Its competing phases and elements may have used any of our builds. Put on one zero, their energies agreed within 0.13 meV per atom in nine of ten, but about one magnetic run in fifty ended in another state."}, "notes": ["The hull is built from a list of measured and predicted phases of these elements, in the same method. Most of those were relaxed by a learned potential and then loosely by DFT, which in a few left the potential's cell as it was.", "The formation energy leaves out zero-point energy, which matters with so much hydrogen, and in our tests those of compounds rich in N–H bonds lay 0.06 to 0.19 eV per atom below their measured enthalpies.", "The cohesive energy is relative to free atoms, and not to free molecules.", "An organic compound can lie far above the hull and still keep, since its bonds change only over high barriers.", "The groups are judged by their atoms' distances, and leave out bonds to metals.", "A label such as C1 counts that element's sites, in the structure's order.", "The formation energy is relative to graphite, H₂ molecules, O₂ molecules and N₂ molecules.", "Our list of phases has no other structure of this formula, so none was compared.", "In a crystal of molecules, the gap in r²SCAN+rVV10 was typically 35 to 45% narrower than by G₀W₀ in our tests."], "values": {"formation_energy_eV_per_atom": -0.056, "energy_above_hull_meV_per_atom": 221, "cohesive_energy_eV_per_atom": 5.16, "band_gap_eV": 3.13, "gap_is_direct": false, "least_direct_gap_eV": 3.37, "density_g_per_cm3": 1.55, "volume_Å3_per_atom": 9.38, "magnetic_order": "none", "covalent_groups_of_non_metals_per_formula_unit": {"C11H9N5O": 1}, "dimensions_of_bonding": 0, "is_polar": true, "nearest_neighbours_Å": {"H–N": 1.05, "C–H": 1.08, "C–O": 1.23, "C–N": 1.3, "C–C": 1.39}, "neighbours": {"C1 and C3": "3 C at 1.39 to 1.50 Å", "C2 and C8": "1 H at 1.08 Å and 2 C at 1.39 Å (C–C–C 119°)", "C4": "2 N at 1.34 and 1.35 Å and 1 C at 1.40 Å", "C5, C7 and C11": "1 H at 1.08 to 1.09 Å, 1 N at 1.33 to 1.34 Å and 1 C at 1.39 to 1.41 Å (N–C–C 110 to 123°)", "C6": "1 H at 1.09 Å and 2 N at 1.30 and 1.37 Å (N–C–N 126°)", "C9": "2 H at 1.09 Å (109° apart), 1 N at 1.47 Å and 1 C at 1.50 Å (N–C–C 111°)", "C10": "1 O at 1.23 Å, 1 N at 1.42 Å and 1 C at 1.42 Å", "H1, H2, H3, H4, H5, H6, H8 and H9": "1 C at 1.08 to 1.09 Å", "H7": "1 N at 1.05 Å, facing 1 N at 1.76 Å (N–H···N 171°)", "O": "1 C at 1.23 Å", "N1": "1 C at 1.33 Å and 1 N at 1.36 Å (C–N–N 107°)", "N2": "3 C (1 at 1.37, 1 at 1.42 and 1 at 1.47 Å)", "N3": "1 H at 1.05 Å, 1 C at 1.34 Å and 1 N at 1.36 Å (C–N–N 111°)", "N4 and N5": "2 C at 1.30 to 1.35 Å (113 to 118° apart)"}, "lowest_mixture_of_other_formulas": [{"formula": "C", "share_of_atoms": 0.346}, {"formula": "C3H6N6", "space_group": "P2_1/c", "share_of_atoms": 0.288, "formation_energy_eV_per_atom": -0.23}, {"formula": "NH4CH2O2N", "space_group": "Ibam", "share_of_atoms": 0.211, "formation_energy_eV_per_atom": -0.731, "structure_is_from": "the Materials Project"}, {"formula": "NH3", "space_group": "P2_13", "share_of_atoms": 0.154, "formation_energy_eV_per_atom": -0.365, "structure_is_from": "the Materials Project"}], "energy_above_that_mixture_meV_per_atom": 221}, "structure": {"cell": {"a": 4.536, "b": 18.924, "c": 5.8, "beta": 101.52}, "sites": [["C", "2a", 0.0479, 0, 0.343], ["C", "2a", 0.0551, 0.9612, 0.5483], ["C", "2a", 0.1395, 0.2018, 0.7764], ["C", "2a", 0.1161, 0.7317, 0.3657], ["C", "2a", 0.1389, 0.4044, 0.4552], ["C", "2a", 0.1188, 0.6575, 0.6606], ["C", "2a", 0.1892, 0.2431, 0.9833], ["C", "2a", 0.1556, 0.4798, 0.8587], ["C", "2a", 0.2467, 0.0637, 0.3445], ["C", "2a", 0.275, 0.1415, 0.6935], ["C", "2a", 0.3416, 0.4223, 0.8457], ["H", "2a", 0.133, 0.3723, 0.2988], ["H", "2a", 0.2113, 0.9755, 0.7086], ["H", "2a", 0.174, 0.509, 1.022], ["H", "2a", 0.2079, 0.6372, 0.8363], ["H", "2a", 0.2616, 0.0795, 0.1661], ["H", "2a", 0.3661, 0.2391, 0.1387], ["H", "2a", 0.3839, 0.82, 0.299], ["H", "2a", 0.4719, 0.053, 0.445], ["H", "2a", 0.5026, 0.4044, 0.9993], ["O", "2a", 0.4883, 0.1061, 0.7985], ["N", "2a", 0.0183, 0.7933, 0.0323], ["N", "2a", 0.1305, 0.1236, 0.4606], ["N", "2a", 0.203, 0.7856, 0.2452], ["N", "2a", 0.2527, 0.7104, 0.5833], ["N", "2a", 0.3359, 0.3854, 0.649]], "relaxed_in": "r²SCAN+rVV10", "before_relaxation": {"source": "a measured one from the Crystallography Open Database", "space_group": "P2_1", "cell": {"a": 4.637, "b": 19.273, "c": 5.859, "beta": 102.5}, "sites": [["C", "2a", 0.0322, 0, 0.3545], ["C", "2a", 0.0513, 0.9608, 0.5552], ["C", "2a", 0.1193, 0.2011, 0.7754], ["C", "2a", 0.1293, 0.7301, 0.3675], ["C", "2a", 0.1333, 0.4043, 0.4486], ["C", "2a", 0.1365, 0.6565, 0.6577], ["C", "2a", 0.1719, 0.2431, 0.979], ["C", "2a", 0.1726, 0.4801, 0.8437], ["C", "2a", 0.2236, 0.0634, 0.3547], ["C", "2a", 0.2512, 0.1413, 0.6978], ["C", "2a", 0.3469, 0.4225, 0.8304], ["H", "2a", 0.1181, 0.3784, 0.3125], ["H", "2a", 0.187, 0.9725, 0.6913], ["H", "2a", 0.1926, 0.5049, 0.9825], ["H", "2a", 0.2155, 0.6402, 0.8075], ["H", "2a", 0.2292, 0.0755, 0.195], ["H", "2a", 0.3265, 0.2366, 0.1078], ["H", "2a", 0.369, 0.8118, 0.304], ["H", "2a", 0.4236, 0.0531, 0.4374], ["H", "2a", 0.4827, 0.4093, 0.9646], ["O", "2a", 0.4597, 0.1067, 0.8056], ["N", "2a", 0.0292, 0.7927, 0.0394], ["N", "2a", 0.1101, 0.1227, 0.4671], ["N", "2a", 0.2129, 0.784, 0.2529], ["N", "2a", 0.268, 0.7086, 0.5859], ["N", "2a", 0.3324, 0.3851, 0.6387]]}}, "measured": ["Measured at an unlisted temperature: a = 4.637 Å, b = 19.273 Å, c = 5.859 Å and β = 102.50° (Alsubari et al., Acta Crystallographica E, 2011; COD 2231082). The relaxed volume is 4.6% smaller. In the measured cell, the relaxed fractional coordinates put every atom but H within 0.15 Å of its measured place, and every H within 0.28 Å. A measured place of H is often rough, above all where it was found with X-rays, which hardly see H and put it too near the atom that it is bonded to."], "notes_on_the_results": {"notes": ["DFT reaches this structure both by itself and after a learned potential has taken the relaxation's first steps. No distortion of lower symmetry was looked for, except any that an order of spins or orbitals brings, so the crystal may be unstable against one.", "The strongest bonds, judged by their lengths, form separate C₁₁H₉ON₅ groups, and the shortest contact between those is H–N at 1.76 Å. Between atoms other than H it is N–N at 2.79 Å.", "No moments survive from a start with parallel spins.", "The band gap is indirect, from the zone-boundary point k = (0.5, 0, 0) to the zone-boundary point k = (0, 0, 0.5). The least direct gap lies at Γ. Here k is in the reciprocal axes of the conventional cell."]}, "run_times": {"relaxation_and_ground_state": ["The learned potential PET-MAD, first guess at the structure, which DFT may not use (52 atoms): 28 s on 4 vCPUs (Intel Xeon).", "r²SCAN+rVV10 single point, 2 runs (52 atoms, 20 k-points, spin-polarised): 15 to 25 s each on 16 vCPUs.", "r²SCAN+rVV10 relaxation, 4 runs (52 atoms): from 32 s (15 k-points, 12 steps) to 72 s (20 k-points, 15 steps) on 16 vCPUs (Intel Xeon), summing to 3.5 min.", "r²SCAN+rVV10 single point with band energies, 3 runs (52 atoms, 20 k-points): from 8 s (bands at 10 k-points) to 28 s (bands at 61 k-points) on 16 vCPUs (AMD EPYC), summing to 56 s.", "Together these used 83 vCPU-minutes."]}}